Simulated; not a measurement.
{"material": "Ir on ZnO(0001)", "family": "contacts to zinc oxide and gallium oxide", "design": {"semiconductor": "ZnO", "face": "(0001)", "contact": "Ir"}, "name": "Ir on ZnO(0001)", "semiconductor": "ZnO", "semiconductor_face": "(0001)", "contact": "Ir", "contact_structure": "fcc", "contact_space_group": "Fm-3m", "spin": "none, so any magnetic order is left out", "terminating_element": null, "segregated_element": null, "method": "Periodic cells of alternating semiconductor and contact, each with two interfaces and its own orientation of the contact, which takes the strain. The learned potential PET-MAD chose each cell's endings and arrangement. Our DFT code then relaxed all but the semiconductor's middle in r²SCAN (PAW, 480 eV). A barrier joins r²SCAN's Fermi level to the bulk's HSE06 band edges through the electrostatic potential in that middle, with spin–orbit coupling in the valence edge. It is the named face's, and the interface energy is the mean of that face's and the opposite one's. The interface energy is against the bulk semiconductor and the strained contact, whose strain energy is the learned potential's, at the chemical potentials given, which are in the middle of any range that is left free, and against the pure element for any added atoms. That with no reservoir has each cell at the potentials that favour it least, of those that the two crystals allow. A relaxation has settled once its forces are under 0.12 eV/Å and the next step promises under 0.03 eV, or once they are under 0.35 eV/Å and two steps have gained under 0.03 eV.", "check_against_measurements": {"summary": "This method failed its comparison with measurements on such contacts. Against published electron barriers of 28 contacts on ZnO and β-Ga₂O₃, it was 0.57 eV off (root mean square), and 0.28 eV too low on average. The difference between two contacts was 0.75 eV off, which is worse than the 0.25 eV of predicting none, as it makes barriers vary with the metal far more than measured ones do. Compounds and interface energies are unchecked. That comparison came before the search was made to favour stoichiometric faces, and a rerun of most of its cases was still worse than predicting none. The calculated gaps of ZnO and β-Ga₂O₃ are only 2.50 and 4.19 eV, against a measured 3.35 (as quoted in Allen's thesis, University of Canterbury, 2008) and 4.88 (as quoted by Mock et al., Physical Review B 96, 245205, 2017), so hole barriers are probably too low. So these values are this method's, and aren't known to be a real contact's.", "properties": {}}, "notes": ["on this polar face the barrier is rough, as the potential's slope in the semiconductor's middle is followed in a straight line to the face", "every interface is clean and at 0 K; the search lets the outer 3 to 4 Å of each crystal mix, which for a reactive metal can take up most or all of the contact, as that may be only 11 Å thick", "the search is short and can miss the lowest arrangement, and the barriers have no image lowering or band bending", "the k-mesh is shifted to leave out the zone's centre, so states at a band's very edge aren't sampled; a negative barrier means that the Fermi level lies in the band, and its size is rough", "VASP supplied the band edges' small steps from the k-mesh to the true extrema, and the spin–orbit shift", "in choosing the cells, any more or less O than a stoichiometric face has was priced at whichever end of the semiconductor's range of chemical potentials favours it least", "the search could add or remove outer atoms, so the element that meets the contact needn't be the one that usually ends this face"], "electron_barrier_eV": 1.26, "hole_barrier_eV": 1.23, "hse06_band_gap_eV": 2.5, "interface_energy_J_per_m2": 2.41, "interface_energy_with_no_reservoir_J_per_m2": 2.41, "values_are": "means over the cells", "cells_without_a_result": 0, "barrier_standard_error_eV": 0.19, "barrier_standard_error_is": "from the 0.27 eV by which such a contact's cells usually scatter", "chemical_potentials_against_the_elements_eV": {"Zn": -1.64, "O": -1.64, "Ir": 0.0}, "cells": [{"contact_face": "(100)", "contact_strains_percent": [3.2, -0.7], "area_angstrom2": 45.4, "formula": "Ir41O45Zn45", "electron_barrier_eV": 1.4, "hole_barrier_eV": 1.1, "interface_energy_J_per_m2": 2.44, "rough_electron_barrier_at_the_opposite_face_eV": -0.38, "k_mesh": [6, 4, 1], "largest_force_eV_per_angstrom": 0.062, "relaxation_settled": true, "thickest_mixed_layer_angstrom": 0.0, "contact_atoms": 41, "contact_atoms_over_3.6_angstrom_from_the_semiconductors": 30, "structure_from_the_learned_potential": {"lattice_angstrom": [[0.0, 5.61, 0.0], [-8.097, -2.805, 0.0], [1.872, 0.555, 37.109]], "species": ["Ir", "Ir", "Ir", "Ir", "Ir", "Ir", "Ir", "Ir", "Ir", "Ir", "Ir", "O", "O", "O", "O", "O", "Zn", "Zn", "Zn", "Zn", "Zn", "O", "O", "O", "O", "O", "Zn", "Zn", "Zn", "Zn", "Zn", "O", "O", "O", "O", "O", "Zn", "Zn", "Zn", "Zn", "Zn", "O", "O", "O", "O", "O", "Zn", "Zn", "Zn", "Zn", "Zn", "O", "O", "O", "O", "O", "Zn", "Zn", "Zn", "Zn", "Zn", "O", "O", "O", "O", "O", "Zn", "Zn", "Zn", "Zn", "Zn", "O", "O", "O", "O", "O", "Zn", "Zn", "Zn", "Zn", "Zn", "O", "O", "O", "O", "O", "Zn", "Zn", "Zn", "Zn", "Zn", "O", "O", "O", "O", "O", "Zn", "Zn", "Zn", "Zn", "Zn", "Ir", "Ir", "Ir", "Ir", "Ir", "Ir", "Ir", "Ir", "Ir", "Ir", "Ir", "Ir", "Ir", "Ir", "Ir", "Ir", "Ir", "Ir", "Ir", "Ir", "Ir", "Ir", "Ir", "Ir", "Ir", "Ir", "Ir", "Ir", "Ir", "Ir"], "cartesian_positions_angstrom": [[-5.658, 1.41, -14.523], [-5.668, -1.398, -14.524], [-2.937, 1.417, -14.51], [-0.292, 1.419, -14.51], [-2.942, 4.208, -14.502], [-0.29, 4.211, -14.5], [-1.615, 2.809, -12.738], [-4.252, 0.003, -12.727], [-7.074, 2.809, -12.726], [-4.311, 2.808, -12.7], [-7.016, 0.002, -12.7], [-8.048, 2.798, -10.833], [-3.282, -0.009, -10.831], [-1.616, 2.772, -10.686], [-4.776, 2.798, -10.635], [-6.558, -0.007, -10.635], [-1.617, 4.701, -10.269], [-6.445, 1.871, -10.1], [-4.888, -0.933, -10.101], [-3.204, 1.791, -10.067], [-0.032, 1.791, -10.064], [-1.618, 4.69, -8.269], [-6.477, 1.878, -8.149], [-4.857, -0.927, -8.15], [-3.228, 1.862, -8.124], [-0.009, 1.861, -8.123], [-1.619, 2.844, -7.52], [-4.854, 2.807, -7.497], [-6.48, 0.002, -7.496], [-0.021, 5.591, -7.504], [-3.218, -0.018, -7.506], [-6.479, 0.002, -5.535], [-3.234, -0.002, -5.546], [-4.857, 2.807, -5.536], [-0.006, -0.002, -5.545], [-1.62, 2.815, -5.554], [-0.005, 1.87, -4.899], [-4.858, -0.932, -4.894], [-6.479, 1.872, -4.893], [-1.62, 4.674, -4.886], [-3.235, 1.87, -4.899], [0.0, 1.87, -2.929], [-4.858, -0.935, -2.929], [-6.478, 1.87, -2.929], [-1.619, 4.675, -2.929], [-3.239, 1.87, -2.929], [-6.478, 0.0, -2.296], [-3.239, 0.0, -2.296], [-4.858, 2.805, -2.296], [0.0, 0.0, -2.296], [-1.619, 2.805, -2.296], [-6.478, 0.0, -0.316], [-3.239, 0.0, -0.316], [-4.858, 2.805, -0.316], [0.0, 0.0, -0.316], [-1.619, 2.805, -0.316], [0.0, 1.87, 0.316], [-4.858, -0.935, 0.316], [-6.478, 1.87, 0.316], [-1.619, 4.675, 0.316], [-3.239, 1.87, 0.316], [0.0, 1.87, 2.296], [-4.858, -0.935, 2.296], [-6.478, 1.87, 2.296], [-1.619, 4.675, 2.296], [-3.239, 1.87, 2.296], [-6.478, 0.0, 2.929], [-3.239, 0.0, 2.929], [-4.858, 2.805, 2.929], [0.0, 0.0, 2.929], [-1.619, 2.805, 2.929], [-6.478, -0.003, 4.905], [-3.24, -0.002, 4.904], [-4.858, 2.805, 4.902], [-0.001, 0.0, 4.902], [-1.618, 2.802, 4.904], [-0.001, 1.866, 5.543], [-4.858, -0.938, 5.543], [-6.478, 1.868, 5.53], [-1.619, 4.672, 5.535], [-3.24, 1.868, 5.535], [-6.477, 1.869, 7.502], [-1.614, 4.671, 7.509], [-3.243, 1.866, 7.509], [-4.854, -0.942, 7.519], [-0.002, 1.862, 7.519], [-6.478, 0.004, 8.134], [-1.628, 2.802, 8.141], [-3.231, -0.003, 8.141], [-4.863, 2.794, 8.149], [-8.093, 2.794, 8.149], [-6.476, 0.007, 10.1], [-1.632, 2.797, 10.109], [-3.224, -0.009, 10.11], [-4.868, 2.784, 10.123], [-8.086, 2.783, 10.124], [-0.006, 1.874, 10.79], [-4.851, -0.93, 10.792], [-3.261, 1.858, 10.883], [-1.598, 4.662, 10.888], [-6.48, 1.854, 10.947], [-7.832, -2.231, 13.104], [-5.14, 3.379, 13.104], [-5.128, 0.577, 13.094], [-7.846, 0.578, 13.095], [-2.428, 0.568, 13.109], [-2.453, 3.374, 13.111], [-6.488, -0.846, 14.9], [-1.098, 1.956, 14.914], [-3.783, -0.847, 14.92], [-3.8, 1.956, 14.937], [-1.082, 4.764, 14.933], [-6.489, 1.96, 14.937], [-5.137, 3.367, 16.845], [-7.838, -2.242, 16.842], [-2.446, 0.556, 16.847], [-5.141, 0.55, 16.848], [-7.838, 0.549, 16.842], [-2.441, 3.36, 16.847], [-6.494, -0.843, 18.753], [-1.088, 1.963, 18.753], [-3.791, 1.966, 18.782], [-6.494, 1.965, 18.757], [-1.089, 4.77, 18.755], [-3.792, -0.838, 18.78], [-7.839, 0.565, 20.675], [-2.453, 3.369, 20.665], [-5.16, 3.369, 20.676], [-7.84, -2.244, 20.691], [-2.423, 0.564, 20.677], [-5.129, 0.564, 20.666]]}, "structure_relaxed_in_r2scan": {"lattice_angstrom": [[0.0, 5.61, 0.0], [-8.097, -2.805, 0.0], [1.871, 0.544, 37.079]], "species": ["Ir", "Ir", "Ir", "Ir", "Ir", "Ir", "Ir", "Ir", "Ir", "Ir", "Ir", "O", "O", "O", "O", "O", "Zn", "Zn", "Zn", "Zn", "Zn", "O", "O", "O", "O", "O", "Zn", "Zn", "Zn", "Zn", "Zn", "O", "O", "O", "O", "O", "Zn", "Zn", "Zn", "Zn", "Zn", "O", "O", "O", "O", "O", "Zn", "Zn", "Zn", "Zn", "Zn", "O", "O", "O", "O", "O", "Zn", "Zn", "Zn", "Zn", "Zn", "O", "O", "O", "O", "O", "Zn", "Zn", "Zn", "Zn", "Zn", "O", "O", "O", "O", "O", "Zn", "Zn", "Zn", "Zn", "Zn", "O", "O", "O", "O", "O", "Zn", "Zn", "Zn", "Zn", "Zn", "O", "O", "O", "O", "O", "Zn", "Zn", "Zn", "Zn", "Zn", "Ir", "Ir", "Ir", "Ir", "Ir", "Ir", "Ir", "Ir", "Ir", "Ir", "Ir", "Ir", "Ir", "Ir", "Ir", "Ir", "Ir", "Ir", "Ir", "Ir", "Ir", "Ir", "Ir", "Ir", "Ir", "Ir", "Ir", "Ir", "Ir", "Ir"], "cartesian_positions_angstrom": [[-5.664, 1.415, -14.524], [-5.666, -1.389, -14.524], [-2.936, 1.418, -14.498], [-0.298, 1.423, -14.501], [-2.933, 4.222, -14.492], [-0.294, 4.222, -14.49], [-1.616, 2.816, -12.73], [-4.281, 0.015, -12.739], [-7.05, 2.831, -12.739], [-4.326, 2.822, -12.704], [-7.002, 0.018, -12.704], [-8.028, 2.792, -10.818], [-3.304, -0.013, -10.816], [-1.618, 2.775, -10.679], [-4.779, 2.788, -10.63], [-6.555, -0.016, -10.628], [-1.618, 4.713, -10.305], [-6.444, 1.859, -10.092], [-4.89, -0.946, -10.092], [-3.204, 1.788, -10.07], [-0.033, 1.787, -10.07], [-1.618, 4.688, -8.272], [-6.476, 1.872, -8.127], [-4.859, -0.933, -8.128], [-3.227, 1.858, -8.113], [-0.01, 1.857, -8.112], [-1.619, 2.846, -7.53], [-4.851, 2.801, -7.496], [-6.483, -0.004, -7.496], [-0.024, 5.587, -7.511], [-3.213, -0.022, -7.512], [-6.479, -0.001, -5.529], [-3.232, -0.005, -5.544], [-4.856, 2.804, -5.529], [-0.006, -0.005, -5.543], [-1.619, 2.814, -5.556], [-0.006, 1.868, -4.904], [-4.856, -0.933, -4.898], [-6.479, 1.872, -4.898], [-1.619, 4.672, -4.89], [-3.232, 1.868, -4.904], [0.0, 1.87, -2.929], [-4.858, -0.935, -2.929], [-6.478, 1.87, -2.929], [-1.619, 4.675, -2.929], [-3.239, 1.87, -2.929], [-6.478, 0.0, -2.296], [-3.239, 0.0, -2.296], [-4.858, 2.805, -2.296], [0.0, 0.0, -2.296], [-1.619, 2.805, -2.296], [-6.478, 0.0, -0.316], [-3.239, 0.0, -0.316], [-4.858, 2.805, -0.316], [0.0, 0.0, -0.316], [-1.619, 2.805, -0.316], [0.0, 1.87, 0.316], [-4.858, -0.935, 0.316], [-6.478, 1.87, 0.316], [-1.619, 4.675, 0.316], [-3.239, 1.87, 0.316], [0.0, 1.87, 2.296], [-4.858, -0.935, 2.296], [-6.478, 1.87, 2.296], [-1.619, 4.675, 2.296], [-3.239, 1.87, 2.296], [-6.478, 0.0, 2.929], [-3.239, 0.0, 2.929], [-4.858, 2.805, 2.929], [0.0, 0.0, 2.929], [-1.619, 2.805, 2.929], [-6.477, -0.002, 4.897], [-3.238, -0.001, 4.895], [-4.857, 2.806, 4.893], [-0.0, 0.001, 4.892], [-1.618, 2.804, 4.896], [-0.001, 1.868, 5.546], [-4.857, -0.936, 5.545], [-6.477, 1.872, 5.535], [-1.617, 4.675, 5.54], [-3.24, 1.87, 5.54], [-6.478, 1.876, 7.496], [-1.61, 4.677, 7.504], [-3.245, 1.871, 7.503], [-4.852, -0.94, 7.511], [-0.003, 1.864, 7.512], [-6.476, 0.008, 8.136], [-1.627, 2.807, 8.148], [-3.229, 0.002, 8.15], [-4.863, 2.799, 8.165], [-8.09, 2.799, 8.169], [-6.473, 0.008, 10.088], [-1.628, 2.8, 10.104], [-3.222, -0.008, 10.107], [-4.867, 2.786, 10.13], [-8.082, 2.788, 10.137], [0.001, 1.887, 10.798], [-4.852, -0.924, 10.801], [-3.25, 1.859, 10.878], [-1.601, 4.662, 10.885], [-6.473, 1.844, 10.945], [-7.842, -2.226, 13.115], [-5.148, 3.383, 13.116], [-5.133, 0.571, 13.103], [-7.846, 0.57, 13.106], [-2.437, 0.569, 13.12], [-2.457, 3.373, 13.117], [-6.489, -0.839, 14.912], [-1.096, 1.961, 14.916], [-3.794, -0.841, 14.928], [-3.794, 1.966, 14.932], [-1.096, 4.766, 14.925], [-6.489, 1.967, 14.925], [-5.144, 3.364, 16.857], [-7.843, -2.245, 16.847], [-2.448, 0.561, 16.858], [-5.15, 0.553, 16.85], [-7.842, 0.555, 16.853], [-2.44, 3.368, 16.852], [-6.492, -0.841, 18.753], [-1.094, 1.97, 18.747], [-3.79, 1.965, 18.772], [-6.491, 1.958, 18.742], [-1.095, 4.77, 18.749], [-3.794, -0.841, 18.774], [-7.842, 0.563, 20.673], [-2.448, 3.37, 20.66], [-5.163, 3.362, 20.647], [-7.841, -2.244, 20.659], [-2.422, 0.568, 20.649], [-5.137, 0.561, 20.659]]}}, {"contact_face": "(111)", "contact_strains_percent": [3.2, 3.2], "area_angstrom2": 27.3, "formula": "Ir28O27Zn27", "electron_barrier_eV": 1.13, "hole_barrier_eV": 1.37, "interface_energy_J_per_m2": 2.37, "rough_electron_barrier_at_the_opposite_face_eV": -0.12, "k_mesh": [6, 6, 1], "largest_force_eV_per_angstrom": 0.078, "relaxation_settled": true, "thickest_mixed_layer_angstrom": 0.0, "contact_atoms": 28, "contact_atoms_over_3.6_angstrom_from_the_semiconductors": 20, "structure_from_the_learned_potential": {"lattice_angstrom": [[0.0, 5.61, 0.0], [-4.858, -2.805, 0.0], [-0.803, 1.388, 39.095]], "species": ["Ir", "Ir", "Ir", "Ir", "Ir", "Ir", "Ir", "Ir", "O", "O", "O", "Zn", "Zn", "Zn", "O", "O", "O", "Zn", "Zn", "Zn", "O", "O", "O", "Zn", "Zn", "Zn", "O", "O", "O", "Zn", "Zn", "Zn", "O", "O", "O", "Zn", "Zn", "Zn", "O", "O", "O", "Zn", "Zn", "Zn", "O", "O", "O", "Zn", "Zn", "Zn", "O", "O", "O", "Zn", "Zn", "Zn", "O", "O", "O", "Zn", "Zn", "Zn", "Ir", "Ir", "Ir", "Ir", "Ir", "Ir", "Ir", "Ir", "Ir", "Ir", "Ir", "Ir", "Ir", "Ir", "Ir", "Ir", "Ir", "Ir", "Ir", "Ir"], "cartesian_positions_angstrom": [[-2.462, 3.334, -14.989], [-2.346, 0.475, -14.988], [-0.024, 4.608, -14.988], [-4.85, -0.935, -14.961], [-3.23, 1.874, -12.957], [-0.912, 3.222, -12.817], [-0.7, 0.4, -12.817], [-3.223, -0.809, -12.816], [-3.244, -0.147, -10.748], [-1.486, 2.875, -10.748], [-0.124, 0.081, -10.748], [-3.239, 1.87, -10.319], [-1.618, 4.675, -10.016], [-4.857, -0.934, -9.998], [-3.239, 1.871, -8.315], [-1.619, 4.676, -8.077], [-4.858, -0.933, -8.063], [-3.237, 0.048, -7.503], [-4.82, 2.78, -7.503], [-1.662, 2.784, -7.503], [-3.239, 0.013, -5.54], [0.009, -0.004, -5.54], [-1.63, 2.802, -5.54], [-0.001, 1.871, -4.907], [-1.62, 4.676, -4.905], [-3.24, 1.871, -4.882], [0.0, 1.87, -2.929], [-1.619, 4.675, -2.929], [-3.239, 1.87, -2.929], [-3.239, 0.0, -2.296], [0.0, 0.0, -2.296], [-1.619, 2.805, -2.296], [-3.239, 0.0, -0.316], [0.0, 0.0, -0.316], [-1.619, 2.805, -0.316], [0.0, 1.87, 0.316], [-1.619, 4.675, 0.316], [-3.239, 1.87, 0.316], [0.0, 1.87, 2.296], [-1.619, 4.675, 2.296], [-3.239, 1.87, 2.296], [-3.239, 0.0, 2.929], [0.0, 0.0, 2.929], [-1.619, 2.805, 2.929], [-3.233, -0.003, 4.905], [-0.003, -0.004, 4.905], [-1.619, 2.81, 4.905], [0.001, 1.868, 5.52], [-1.618, 4.673, 5.55], [-3.238, 1.868, 5.523], [-4.855, -0.938, 7.497], [-3.236, 1.868, 7.5], [-1.616, 4.673, 7.536], [-3.253, 0.005, 8.132], [-1.616, 2.785, 8.132], [-4.841, -2.798, 8.133], [-3.261, 0.007, 10.11], [-1.612, 2.772, 10.111], [-4.83, 2.817, 10.112], [-1.616, 4.67, 10.659], [-3.234, 1.863, 10.882], [-4.855, -0.941, 10.909], [-4.015, 3.251, 13.187], [-1.621, 1.84, 13.187], [-4.035, 0.471, 13.188], [-1.604, 4.659, 13.249], [-4.844, -0.951, 15.348], [-4.835, 1.848, 15.355], [-2.424, 3.254, 15.356], [-2.411, 0.459, 15.357], [-3.22, -0.948, 17.515], [-0.791, 0.455, 17.515], [-3.228, 1.854, 17.532], [-0.798, 3.257, 17.511], [-4.036, 3.259, 19.733], [-1.601, 4.66, 19.72], [-4.035, 0.448, 19.724], [-1.604, 1.861, 19.724], [-4.851, 1.858, 21.936], [-2.41, 3.252, 21.936], [-4.838, -0.943, 21.937], [-2.414, 0.454, 21.921]]}, "structure_relaxed_in_r2scan": {"lattice_angstrom": [[0.0, 5.61, 0.0], [-4.858, -2.805, 0.0], [-0.813, 1.361, 39.061]], "species": ["Ir", "Ir", "Ir", "Ir", "Ir", "Ir", "Ir", "Ir", "O", "O", "O", "Zn", "Zn", "Zn", "O", "O", "O", "Zn", "Zn", "Zn", "O", "O", "O", "Zn", "Zn", "Zn", "O", "O", "O", "Zn", "Zn", "Zn", "O", "O", "O", "Zn", "Zn", "Zn", "O", "O", "O", "Zn", "Zn", "Zn", "O", "O", "O", "Zn", "Zn", "Zn", "O", "O", "O", "Zn", "Zn", "Zn", "O", "O", "O", "Zn", "Zn", "Zn", "Ir", "Ir", "Ir", "Ir", "Ir", "Ir", "Ir", "Ir", "Ir", "Ir", "Ir", "Ir", "Ir", "Ir", "Ir", "Ir", "Ir", "Ir", "Ir", "Ir"], "cartesian_positions_angstrom": [[-2.456, 3.324, -14.975], [-2.368, 0.468, -14.967], [-0.032, 4.615, -14.965], [-4.848, -0.944, -14.942], [-3.233, 1.884, -12.95], [-0.913, 3.215, -12.813], [-0.704, 0.407, -12.812], [-3.224, -0.797, -12.81], [-3.24, -0.137, -10.728], [-1.5, 2.868, -10.733], [-0.116, 0.07, -10.729], [-3.24, 1.868, -10.315], [-1.618, 4.672, -10.023], [-4.858, -0.936, -10.015], [-3.239, 1.87, -8.298], [-1.619, 4.675, -8.067], [-4.858, -0.934, -8.062], [-3.238, 0.043, -7.51], [-4.822, 2.783, -7.51], [-1.657, 2.785, -7.509], [-3.239, 0.012, -5.536], [0.009, -0.005, -5.536], [-1.63, 2.8, -5.536], [-0.0, 1.87, -4.911], [-1.62, 4.675, -4.91], [-3.239, 1.87, -4.886], [0.0, 1.87, -2.929], [-1.619, 4.675, -2.929], [-3.239, 1.87, -2.929], [-3.239, 0.0, -2.296], [0.0, 0.0, -2.296], [-1.619, 2.805, -2.296], [-3.239, 0.0, -0.316], [0.0, 0.0, -0.316], [-1.619, 2.805, -0.316], [0.0, 1.87, 0.316], [-1.619, 4.675, 0.316], [-3.239, 1.87, 0.316], [0.0, 1.87, 2.296], [-1.619, 4.675, 2.296], [-3.239, 1.87, 2.296], [-3.239, 0.0, 2.929], [0.0, 0.0, 2.929], [-1.619, 2.805, 2.929], [-3.231, -0.004, 4.898], [-0.003, -0.005, 4.898], [-1.617, 2.809, 4.898], [0.002, 1.868, 5.529], [-1.617, 4.673, 5.562], [-3.236, 1.868, 5.53], [-4.853, -0.938, 7.493], [-3.234, 1.868, 7.494], [-1.614, 4.672, 7.536], [-3.252, 0.008, 8.151], [-1.614, 2.782, 8.152], [-4.835, -2.796, 8.153], [-3.256, 0.013, 10.114], [-1.61, 2.772, 10.116], [-4.822, 2.82, 10.116], [-1.61, 4.673, 10.669], [-3.229, 1.866, 10.913], [-4.847, -0.936, 10.917], [-4.017, 3.271, 13.207], [-1.605, 1.858, 13.209], [-4.036, 0.468, 13.205], [-1.599, 4.672, 13.248], [-4.839, -0.946, 15.357], [-4.832, 1.858, 15.361], [-2.419, 3.261, 15.361], [-2.409, 0.472, 15.363], [-3.218, -0.95, 17.534], [-0.793, 0.451, 17.535], [-3.231, 1.849, 17.543], [-0.799, 3.253, 17.529], [-4.031, 3.255, 19.727], [-1.599, 4.661, 19.722], [-4.034, 0.449, 19.722], [-1.607, 1.863, 19.725], [-4.847, 1.847, 21.912], [-2.419, 3.253, 21.915], [-4.848, -0.95, 21.909], [-2.41, 0.45, 21.914]]}}], "run_times": ["structure search with the learned potential PET-MAD, 3 runs (82 to 131 atoms): 393 to 650 s each on 16 vCPUs (AMD EPYC).", "r²SCAN relaxation in our DFT code, 2 runs (82 to 131 atoms): 117 to 139 s each on 16 vCPUs (AMD EPYC).", "r²SCAN single point in our DFT code (131 atoms): 601 s on 16 vCPUs (AMD EPYC).", "r²SCAN single point in our DFT code (82 atoms): 101 s on 16 vCPUs (AMD EPYC)."]}